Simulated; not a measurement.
{"formula": "Ce2AgP2N", "space_group": "C2/m", "property": "electric field gradients and quadrupole couplings", "method": {"name": "r²SCAN", "program": "dft", "known_error": "In our tests on 74 crystals, none a known magnet or with a U, 83 quadrupole couplings lay typically 10% from the measured ones, but small ones can be far off, and in four salts with nearly degenerate d orbitals Fe's Mössbauer splittings were mostly 1.6 to 3 times too large."}, "notes": ["The gradients are for atoms at rest. Vzz is the tensor's principal value of largest size. A coupling is the size of eQVzz/h, for the isotope's tabulated quadrupole moment Q (Stone, IAEA, INDC(NDS)-0833, 2021). A site's number counts its element's sites in the structure's order.", "Spin–orbit coupling is left out, which can move the gradients at and beside Ce. In our tests it moved some heavy elements' by next to nothing, and Bi's in Bi₂Se₃ by over half.", "The remaining notes are on the crystal's structure and ground state.", "r²SCAN leaves the 4f electron of trivalent Ce at the Fermi level, which can make an insulator a metal. A partly filled 4f shell has several states in r²SCAN, and a calculation can end in one that is up to 0.1 eV per atom above the lowest.", "r²SCAN can give a metal moments that are too large, or that the real one lacks, and can choose the wrong order."], "caution": "Some of these results are doubtful; see the notes after them.", "structure": {"cell": {"a": 14.972, "b": 4.255, "c": 9.931, "beta": 130.61}, "sites": [["Ce", "4i", 0.1412, 0, 0.3221], ["Ce", "4i", 0.1742, 0, 0.7293], ["Ag", "4i", 0.4157, 0, 0.1242], ["P", "4i", 0.1537, 0, 0.036], ["P", "4i", 0.4509, 0, 0.5468], ["N", "4i", 0.2758, 0, 0.6268]], "relaxed_in": "r²SCAN", "starting_structure": "a calculated one, made by putting other elements into a structure from the Materials Project or the Crystallography Open Database and relaxing it with the learned potential PET-OMat"}, "values": {"sites": {"Ce1": {"Vzz_1e21_V_per_m2": null}, "Ce2": {"Vzz_1e21_V_per_m2": null}, "Ag": {"Vzz_1e21_V_per_m2": 19.5, "asymmetry": 0.31}, "P1": {"Vzz_1e21_V_per_m2": -2.33, "asymmetry": 0.08}, "P2": {"Vzz_1e21_V_per_m2": 7.67, "asymmetry": 0.41}, "N": {"Vzz_1e21_V_per_m2": 0.47, "asymmetry": 0.23, "isotope": "14N", "quadrupole_coupling_size_MHz": 0.234, "highest_NQR_line_MHz": 0.189}}}, "ground_state": {"method": "r²SCAN", "program": "dft", "energy_above_hull_meV_per_atom": 116, "magnetic_order": "ferrimagnetic", "kind_of_order_is_decided_in_this_method": false}, "notes_on_the_results": {"notes": ["In 10²¹ V/m², Vzz comes out as +16.2 (asymmetry 0.53) at Ce1 and −7.75 (asymmetry 0.07) at Ce2. That isn't given as a value, since the f shell may be partly filled, and this calculation can't be relied on for which of its orbitals are filled.", "At Ag, P1 and P2, a coarser mesh of k-points may change the gradient by up to a quarter, or by 0.04 × 10²¹ V/m² where it is small.", "The gradients are those of the magnetic state, whose order, uneven filling of the orbitals or slight distortion can give a site a gradient or an asymmetry that the structure's symmetry forbids. Where it makes a site's atoms differ, the largest is given. Vzz runs from +0.32 to +0.47 at N, from +9.7 to +16.2 at Ce1, from −7.75 to −6.53 at Ce2 and from −2.33 to −2.08 at P1. An NQR line leaves out the hyperfine field of that order, which would split it.", "The remaining notes are on the crystal's structure and ground state.", "The magnetic order is undecided, since the lowest states are too close to rank with confidence.", "In its magnetic order, a distortion shifts atoms by up to 0.05 Å, which is averaged out in the structure that is given."]}, "run_times": {"this_property": ["r²SCAN single point with electric field gradients, with its SCF unconverged, 2 runs (24 atoms, spin-polarised): 10 min (200 k-points) and 60 min (384 k-points) on 16 vCPUs.", "r²SCAN single point with electric field gradients, 2 runs (24 atoms, spin-polarised): 36 min (200 k-points) and 62 min (384 k-points) on 32 vCPUs (Intel Xeon).", "r²SCAN single point, with its SCF unconverged (24 atoms, 240 k-points, spin-polarised): 13 min on 16 vCPUs (AMD EPYC).", "r²SCAN single point (24 atoms, 240 k-points, spin-polarised): 93 min on 32 vCPUs (Intel Xeon).", "Together these used 124 vCPU-hours."]}}